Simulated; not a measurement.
{"series": "Capture at the levels of Hf_Al–v_N in wurtzite AlN", "what_changes": "the charge", "about": "These values are gathered from the members' own records, and the series may have further members that aren't given here. A pair of members is compared in the methods that have both. The methods disagree on it if two put it in opposite orders, each by more than any stated margin, and it's otherwise too close to tell if one is within that margin. Signs are counted likewise. A percentage is null where the mean size is within the margin. Agreement between methods doesn't show that they're right.", "quantities": [{"quantity": "the level above the valence band, in eV", "methods_and_checks": ["DFT, in supercells of 120 to 224 sites, with the screened hybrid HSE06, r²SCAN with 1/ε∞ of exact exchange (DD-r²SCAN), the middle-range hybrid HISS and plain r²SCAN. Each has its own band edges and its own curves, along the line between the two charges' minima. A small v is a vacancy. HSE06's levels passed their lab check, missing 55 measured ones, mostly in Si, Ge and GaN, by 0.13 eV on average (10% of the gap), while HISS's and r²SCAN's failed it. HSE06's differences within a host missed by 0.14 eV, nearly their own mean size, its only three in oxides were about 0.4 eV too shallow, and no gate oxide or silicon nitride was checked."], "members": [{"member": "(+3/+2)", "note": "Its own record has further notes. It's outside the gap in r²SCAN.", "HSE06": 0.47, "DD-r²SCAN": 1.04, "r²SCAN": -0.03}, {"member": "(+2/+1)", "note": "Its own record has further notes.", "HSE06": 2.83, "DD-r²SCAN": 3.29, "HISS": 3.32, "r²SCAN": 2.25}, {"member": "(+1/0)", "HSE06": 3.35, "DD-r²SCAN": 3.81, "HISS": 3.85, "r²SCAN": 2.75}, {"member": "(0/-1)", "note": "Its own record has further notes.", "HSE06": 4.28, "DD-r²SCAN": 4.88, "HISS": 4.86, "r²SCAN": 3.75}, {"member": "(-1/-2)", "HSE06": 4.83, "DD-r²SCAN": 5.47, "HISS": 5.42, "r²SCAN": 4.34}]}, {"quantity": "the mean of the two charges' relaxation energies, in eV", "methods_and_checks": ["DFT, in supercells of 120 to 224 sites, with the screened hybrid HSE06, r²SCAN with 1/ε∞ of exact exchange (DD-r²SCAN), the middle-range hybrid HISS and plain r²SCAN. Each has its own band edges and its own curves, along the line between the two charges' minima. A small v is a vacancy. These missed their lab check: 20 in HSE06, mostly in GaN, were too large by 0.17 eV on average (53% of their mean), as an offset and not a factor, though changes within a host were good to 28%."], "members": [{"member": "(+3/+2)", "note": "Its own record has further notes.", "HSE06": 1.03, "DD-r²SCAN": 1.08, "HISS": 1.12, "r²SCAN": 0.97}, {"member": "(+2/+1)", "note": "Its own record has further notes.", "HSE06": 0.73, "DD-r²SCAN": 0.76, "r²SCAN": 0.71}, {"member": "(+1/0)", "HSE06": 0.73, "DD-r²SCAN": 0.77, "HISS": 0.79, "r²SCAN": 0.72}, {"member": "(0/-1)", "note": "Its own record has further notes.", "HSE06": 0.69, "DD-r²SCAN": 0.72, "HISS": 0.74, "r²SCAN": 0.67}, {"member": "(-1/-2)", "HSE06": 0.65, "DD-r²SCAN": 0.67, "HISS": 0.69, "r²SCAN": 0.63}]}, {"quantity": "the classical barrier to capturing an electron, in eV, where the level is in the gap and the curves give one under 2.5", "methods_and_checks": ["DFT, in supercells of 120 to 224 sites, with the screened hybrid HSE06, r²SCAN with 1/ε∞ of exact exchange (DD-r²SCAN), the middle-range hybrid HISS and plain r²SCAN. Each has its own band edges and its own curves, along the line between the two charges' minima. A small v is a vacancy. These missed their lab check: half of 16 in HSE06 were 0.12 to 2.3 eV where the measured activation energy is under 0.09, so a high one doesn't show that the real capture is slow."], "members": [{"member": "(+3/+2)", "note": "Its own record has further notes. HSE06's is over 2.5."}, {"member": "(+2/+1)", "note": "Its own record has further notes. HSE06's, DD-r²SCAN's, HISS's and r²SCAN's rest on an extended curve."}, {"member": "(+1/0)"}, {"member": "(0/-1)", "note": "Its own record has further notes. HSE06's, DD-r²SCAN's, HISS's and r²SCAN's rest on an extended curve."}, {"member": "(-1/-2)", "HSE06": 0.01, "r²SCAN": 0.0}]}, {"quantity": "the classical barrier to capturing a hole, in eV, where the level is in the gap and the curves give one under 2.5", "methods_and_checks": ["DFT, in supercells of 120 to 224 sites, with the screened hybrid HSE06, r²SCAN with 1/ε∞ of exact exchange (DD-r²SCAN), the middle-range hybrid HISS and plain r²SCAN. Each has its own band edges and its own curves, along the line between the two charges' minima. A small v is a vacancy. These missed their lab check: half of 16 in HSE06 were 0.12 to 2.3 eV where the measured activation energy is under 0.09, so a high one doesn't show that the real capture is slow."], "members": [{"member": "(+3/+2)", "note": "Its own record has further notes.", "HSE06": 0.08, "DD-r²SCAN": 0.0, "HISS": 0.01}, {"member": "(+2/+1)", "note": "Its own record has further notes."}, {"member": "(+1/0)", "note": "HSE06's and r²SCAN's rest on an extended curve."}, {"member": "(0/-1)", "note": "Its own record has further notes. HSE06's is over 2.5."}, {"member": "(-1/-2)", "note": "HSE06's is over 2.5."}]}]}